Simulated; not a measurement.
{"formula": "ScMg8", "space_group": "I4/mmm", "property": "electric field gradients and quadrupole couplings", "method": {"name": "r²SCAN", "program": "dft", "known_error": "In our tests on 74 crystals, 83 quadrupole couplings of various elements lay typically 10% from the measured ones, and within 25% four times in five, though small ones can be far off."}, "notes": ["The gradients are for atoms at rest. Vzz is the tensor's principal value of largest size. A coupling is the size of eQVzz/h, for the isotope's tabulated quadrupole moment Q (Stone, IAEA, INDC(NDS)-0833, 2021). A site's number counts its element's sites in the structure's order."], "caution": "Some of these results are doubtful; see the notes after them.", "values": {"sites": {"Sc": {"Vzz_1e21_V_per_m2": 0.1, "asymmetry": 0.0, "Vzz_axis": "along c", "isotope": "45Sc", "quadrupole_coupling_size_MHz": 0.507, "highest_NQR_line_MHz": 0.109}, "Mg1": {"Vzz_1e21_V_per_m2": 0.48, "asymmetry": 0.65, "isotope": "25Mg", "quadrupole_coupling_size_MHz": 2.33, "highest_NQR_line_MHz": 0.653}, "Mg2": {"Vzz_1e21_V_per_m2": 0.52, "asymmetry": 0.88, "isotope": "25Mg", "quadrupole_coupling_size_MHz": 2.48, "highest_NQR_line_MHz": 0.67}}}, "structure": {"cell": {"a": 9.402, "c": 4.632}, "sites": [["Sc", "2a", 0, 0, 0], ["Mg", "8h", 0.3321, 0.3321, 0], ["Mg", "8i", 0.3344, 0, 0]], "relaxed_in": "r²SCAN", "starting_structure": "a calculated one from the Alexandria database"}, "ground_state": {"method": "r²SCAN", "program": "dft", "energy_above_hull_meV_per_atom": 10, "magnetic_order": "none"}, "notes_on_the_results": {"notes": ["At Mg1 and Mg2, a coarser mesh of k-points may change the gradient by up to a quarter, or by 0.04 × 10²¹ V/m² where it is small.", "Where the asymmetry is near 1, Vzz's sign and axis say little."]}, "run_times": {"this_property": ["r²SCAN single point with electric field gradients (9 atoms, 2,187 k-points): 11 s on 16 vCPUs (AMD EPYC).", "r²SCAN single point with electric field gradients (9 atoms, 1,029 k-points): 17 s on 4 vCPUs (AMD EPYC).", "Together these used 4.1 vCPU-minutes."]}}